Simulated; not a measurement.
{"material": "amorphous Mg₀.₈Ti₀.₂O₁.₀₃N₀.₁₁ on InP", "family": "amorphous insulators on silicon, germanium and other cubic channels", "design": {"channel": "InP", "host": "Mg", "guest": "Ti", "share": 0.2, "nitrogen": 0.1}, "what": "one cell of amorphous Mg₀.₈Ti₀.₂O₁.₀₃N₀.₁₁", "formula": "Mg44Ti11N6O57", "method": "Quenched from the melt with the learned potential PET-MAD, which also gave the vibrations, and relaxed with its cell in r²SCAN (our DFT code). The gap with vibrations is from one snapshot, so its difference from the gap at rest is noisy. A gap is at Γ. It passes over one filled level for every 20 anions, and up to as many empty ones that are spread over fewer than ten atoms. The optical permittivity is from r²SCAN in VASP.", "check_against_measurements": {"summary": "This method failed its check, against internal photoemission from one group on 12 channels and photoemission from seven groups on silicon. Between channels, a change in the insulator's conduction edge over the channel's valence edge was 0.68 eV off (root mean square), where 0.5 was allowed and predicting no change gives 0.70. A change of insulator was 0.69 eV off for electrons, against 0.64, and 0.87 for holes, against 0.92. Without silica, both were about twice as far off as predicting no change. Against internal photoemission, the conduction edges of insulators other than silica lay 0.5 eV too low on silicon, on average, and 0.5 eV too high on germanium. Barriers for holes were 0.7 eV too high on average, and Al₂O₃'s and HfO₂'s on silicon 0.9 to 2.3 eV too high. Nine of the alloy channels weren't compared, SiGe among them. The channel's gap, which the barrier for electrons subtracts, is unchecked, as are the density, the permittivity and the bonds.", "properties": {}}, "caveats": ["By our own rule, a cell is partly crystallised if its cations' strongest Bragg peak is over half a perfect crystal's. Glassy ones have 0.15 to 0.4 of it, and some lie between.", "The hybrid's gaps of these glasses can miss those of real films by about 2 eV either way. Silica's is 9.9 eV against a measured 8.9 (Afanas'ev and Stesmans, 2000)."], "quench_ps": 14.1, "partly_crystallised": false, "density_g_cm3": 3.17, "optical_permittivity_zz": 3.494, "gap_ev": {"r2scan": 3.597, "hse06": 4.523, "dielectric_dependent_pbe0": 5.624, "dielectric_dependent_pbe0_with_vibrations": 5.394}, "cations": {"Mg": {"anions_around": 4.795, "median_bond_angstrom": 2.05}, "Ti": {"anions_around": 4.909, "median_bond_angstrom": 1.905}}, "largest_force_left_ev_angstrom": 0.034, "structure_from_learned_potential": {"lattice_angstrom": [[11.112, 0.0, 0.0], [0.0, 11.112, 0.0], [0.0, 0.0, 11.112]], "sites_fractional": [["O", 0.9677, 0.6706, 0.449], ["O", 0.0743, 0.6164, 0.9401], ["Ti", 0.607, 0.7965, 0.5172], ["O", 0.1511, 0.3503, 0.084], ["Mg", 0.4049, 0.1564, 0.9421], ["Mg", 0.6884, 0.5222, 0.378], ["Mg", 0.2443, 0.3092, 0.2387], ["Mg", 0.1369, 0.6344, 0.5487], ["O", 0.967, 0.8354, 0.0007], ["Ti", 0.9864, 0.839, 0.439], ["O", 0.7915, 0.0058, 0.0572], ["Mg", 0.417, 0.3235, 0.7493], ["Mg", 0.0671, 0.5052, 0.1051], ["O", 0.5267, 0.9118, 0.3972], ["Mg", 0.9593, 0.8087, 0.7766], ["Mg", 0.1143, 0.0542, 0.8361], ["Mg", 0.2724, 0.9765, 0.0688], ["O", 0.6373, 0.469, 0.0339], ["O", 0.5757, 0.9101, 0.9128], ["Mg", 0.3505, 0.8694, 0.4856], ["O", 0.4308, 0.1378, 0.7729], ["Mg", 0.6078, 0.0586, 0.4561], ["Ti", 0.7409, 0.2309, 0.6879], ["Mg", 0.1424, 0.0431, 0.2999], ["O", 0.2191, 0.6525, 0.7244], ["O", 0.4425, 0.7284, 0.5524], ["Mg", 0.3108, 0.3774, 0.0166], ["Ti", 0.5878, 0.9836, 0.0654], ["O", 0.3657, 0.269, 0.5763], ["O", 0.5932, 0.6809, 0.3894], ["O", 0.1694, 0.3286, 0.3946], ["O", 0.2524, 0.1386, 0.1958], ["O", 0.1555, 0.7937, 0.4677], ["Mg", 0.5248, 0.3476, 0.2394], ["O", 0.4828, 0.1957, 0.3464], ["O", 0.2747, 0.8354, 0.9566], ["O", 0.9488, 0.8588, 0.6019], ["O", 0.0501, 0.0094, 0.4501], ["O", 0.7872, 0.5116, 0.5265], ["Mg", 0.836, 0.0743, 0.8869], ["Mg", 0.5647, 0.0279, 0.7689], ["Mg", 0.6677, 0.5005, 0.6608], ["Ti", 0.4317, 0.5995, 0.4295], ["Mg", 0.2118, 0.786, 0.286], ["N", 0.7566, 0.5857, 0.2101], ["O", 0.7665, 0.8386, 0.4685], ["Ti", 0.661, 0.6574, 0.0964], ["O", 0.6664, 0.825, 0.1543], ["Mg", 0.752, 0.901, 0.3006], ["N", 0.4458, 0.9358, 0.1301], ["Mg", 0.1271, 0.9368, 0.6033], ["Mg", 0.2343, 0.3885, 0.5612], ["Mg", 0.9199, 0.6456, 0.2801], ["O", 0.2854, 0.9466, 0.3464], ["O", 0.7384, 0.6856, 0.9462], ["O", 0.9917, 0.097, 0.1762], ["O", 0.7875, 0.2695, 0.041], ["O", 0.7104, 0.3452, 0.2648], ["Mg", 0.9197, 0.4721, 0.667], ["Mg", 0.9011, 0.5874, 0.8969], ["O", 0.3646, 0.6869, 0.3059], ["Mg", 0.1323, 0.758, 0.0279], ["O", 0.1378, 0.9037, 0.1593], ["Mg", 0.836, 0.682, 0.5712], ["O", 0.617, 0.9523, 0.6173], ["O", 0.3025, 0.9381, 0.638], ["O", 0.4751, 0.6958, 0.8323], ["O", 0.736, 0.0801, 0.3229], ["O", 0.2339, 0.1102, 0.953], ["Mg", 0.7617, 0.2427, 0.4002], ["O", 0.0246, 0.4303, 0.8147], ["O", 0.683, 0.1512, 0.8252], ["N", 0.6409, 0.2313, 0.5441], ["Mg", 0.1073, 0.2813, 0.7825], ["Mg", 0.5015, 0.7987, 0.2523], ["O", 0.3023, 0.5473, 0.521], ["O", 0.2452, 0.3876, 0.7549], ["Mg", 0.793, 0.8494, 0.9787], ["O", 0.1639, 0.6495, 0.169], ["O", 0.8083, 0.9048, 0.8104], ["N", 0.7825, 0.3754, 0.7562], ["O", 0.9275, 0.2703, 0.4442], ["Ti", 0.9729, 0.9297, 0.1402], ["Mg", 0.8107, 0.1443, 0.1665], ["Mg", 0.4398, 0.7919, 0.9772], ["Mg", 0.3115, 0.1123, 0.6507], ["Mg", 0.3982, 0.0554, 0.2713], ["Mg", 0.1066, 0.1825, 0.0627], ["Mg", 0.6293, 0.277, 0.9525], ["O", 0.1049, 0.8974, 0.7763], ["O", 0.1334, 0.1431, 0.6721], ["O", 0.5514, 0.1445, 0.0516], ["Mg", 0.4889, 0.5228, 0.9062], ["Mg", 0.9978, 0.1449, 0.5475], ["O", 0.8599, 0.1177, 0.6528], ["O", 0.9106, 0.6431, 0.7304], ["Mg", 0.6391, 0.7638, 0.8056], ["O", 0.3023, 0.5371, 0.9488], ["N", 0.9254, 0.8401, 0.2715], ["Ti", 0.0226, 0.3979, 0.4087], ["Ti", 0.1757, 0.5353, 0.8362], ["O", 0.0648, 0.4652, 0.5585], ["Mg", 0.8996, 0.3344, 0.9118], ["Mg", 0.7979, 0.9486, 0.635], ["O", 0.3743, 0.4127, 0.1777], ["O", 0.9951, 0.1752, 0.8986], ["Ti", 0.4981, 0.2957, 0.4795], ["Mg", 0.4011, 0.617, 0.6876], ["O", 0.6679, 0.6981, 0.6442], ["O", 0.9028, 0.4728, 0.0315], ["Mg", 0.3345, 0.5878, 0.1523], ["Mg", 0.2634, 0.8253, 0.7816], ["Ti", 0.7705, 0.4297, 0.1256], ["O", 0.5054, 0.4756, 0.724], ["O", 0.4527, 0.3306, 0.9265], ["O", 0.4916, 0.6641, 0.0963], ["O", 0.9866, 0.4777, 0.2712], ["N", 0.5152, 0.4479, 0.4081]]}, "structure_after_r2scan": {"lattice_angstrom": [[11.387, 0.091, -0.271], [0.091, 10.923, -0.039], [-0.271, -0.039, 10.925]], "sites_fractional": [["O", 0.967, 0.671, 0.4593], ["O", 0.0778, 0.6138, 0.934], ["Ti", 0.5988, 0.7999, 0.5188], ["O", 0.1527, 0.3531, 0.0824], ["Mg", 0.4144, 0.1501, 0.953], ["Mg", 0.6814, 0.5247, 0.3741], ["Mg", 0.252, 0.3089, 0.2389], ["Mg", 0.1378, 0.6259, 0.5438], ["O", 0.947, 0.8089, 0.0004], ["Ti", 0.9991, 0.8388, 0.4416], ["O", 0.7999, 0.0031, 0.0681], ["Mg", 0.4234, 0.3187, 0.7527], ["Mg", 0.0672, 0.5075, 0.1027], ["O", 0.5115, 0.9179, 0.3993], ["Mg", 0.9592, 0.8196, 0.7754], ["Mg", 0.1139, 0.0489, 0.8441], ["Mg", 0.2676, 0.9811, 0.0745], ["O", 0.6435, 0.4696, 0.0286], ["O", 0.5899, 0.9132, 0.92], ["Mg", 0.3376, 0.8628, 0.4869], ["O", 0.4377, 0.1302, 0.7819], ["Mg", 0.6027, 0.063, 0.4532], ["Ti", 0.7424, 0.2353, 0.6874], ["Mg", 0.1391, 0.0428, 0.296], ["O", 0.216, 0.6443, 0.7182], ["O", 0.4406, 0.7248, 0.5507], ["Mg", 0.3071, 0.367, 0.0088], ["Ti", 0.5918, 0.9865, 0.081], ["O", 0.3686, 0.2617, 0.5768], ["O", 0.5846, 0.6832, 0.386], ["O", 0.1716, 0.3194, 0.3912], ["O", 0.2494, 0.1344, 0.1963], ["O", 0.1594, 0.7846, 0.4634], ["Mg", 0.5318, 0.3159, 0.2185], ["O", 0.4826, 0.189, 0.3454], ["O", 0.2749, 0.8353, 0.966], ["O", 0.953, 0.8742, 0.5987], ["O", 0.0611, 0.0085, 0.4487], ["O", 0.7831, 0.5143, 0.5239], ["Mg", 0.8392, 0.0965, 0.9103], ["Mg", 0.5768, 0.0313, 0.7727], ["Mg", 0.667, 0.5014, 0.6586], ["Ti", 0.4293, 0.5961, 0.4247], ["Mg", 0.208, 0.7785, 0.2786], ["N", 0.7559, 0.587, 0.2124], ["O", 0.7551, 0.8347, 0.4736], ["Ti", 0.6587, 0.6616, 0.0966], ["O", 0.6584, 0.8307, 0.1659], ["Mg", 0.7585, 0.9001, 0.307], ["N", 0.4472, 0.9477, 0.1236], ["Mg", 0.1283, 0.944, 0.6161], ["Mg", 0.2354, 0.3807, 0.563], ["Mg", 0.9151, 0.6434, 0.2871], ["O", 0.279, 0.9353, 0.3357], ["O", 0.7232, 0.6937, 0.9443], ["O", 0.9912, 0.0962, 0.1776], ["O", 0.8019, 0.2684, 0.0333], ["O", 0.7164, 0.3353, 0.2552], ["Mg", 0.9218, 0.4779, 0.6664], ["Mg", 0.8989, 0.6241, 0.9137], ["O", 0.3638, 0.6839, 0.2959], ["Mg", 0.1299, 0.7603, 0.021], ["O", 0.1262, 0.9047, 0.1439], ["Mg", 0.8288, 0.6862, 0.5696], ["O", 0.6183, 0.9574, 0.6176], ["O", 0.2995, 0.9316, 0.6433], ["O", 0.4501, 0.7082, 0.8274], ["O", 0.7326, 0.0786, 0.3284], ["O", 0.2386, 0.1234, 0.9503], ["Mg", 0.7616, 0.2454, 0.4096], ["O", 0.0349, 0.4231, 0.8078], ["O", 0.6871, 0.1596, 0.827], ["N", 0.6357, 0.2403, 0.5445], ["Mg", 0.1196, 0.2726, 0.7921], ["Mg", 0.4987, 0.7966, 0.2555], ["O", 0.304, 0.5384, 0.5151], ["O", 0.2523, 0.3778, 0.7588], ["Mg", 0.78, 0.8622, 0.9585], ["O", 0.1661, 0.6458, 0.1633], ["O", 0.8254, 0.935, 0.8086], ["N", 0.7899, 0.3798, 0.7511], ["O", 0.9304, 0.2658, 0.426], ["Ti", 0.962, 0.9249, 0.136], ["Mg", 0.8143, 0.1525, 0.1781], ["Mg", 0.4383, 0.8015, 0.982], ["Mg", 0.3137, 0.1071, 0.66], ["Mg", 0.3942, 0.0458, 0.2823], ["Mg", 0.1043, 0.1848, 0.0672], ["Mg", 0.6345, 0.2825, 0.9548], ["O", 0.1109, 0.8877, 0.7871], ["O", 0.1335, 0.1334, 0.6755], ["O", 0.5688, 0.1567, 0.0728], ["Mg", 0.4812, 0.5218, 0.914], ["Mg", 0.9985, 0.1446, 0.5416], ["O", 0.8545, 0.1301, 0.6268], ["O", 0.9048, 0.6524, 0.7352], ["Mg", 0.6112, 0.7525, 0.8045], ["O", 0.303, 0.5347, 0.9509], ["N", 0.9269, 0.8399, 0.2746], ["Ti", 0.0278, 0.3902, 0.4013], ["Ti", 0.1739, 0.5309, 0.8336], ["O", 0.0663, 0.4578, 0.5553], ["Mg", 0.9082, 0.3477, 0.9059], ["Mg", 0.7987, 0.9579, 0.6297], ["O", 0.3802, 0.4017, 0.1735], ["O", 0.0003, 0.1756, 0.9022], ["Ti", 0.4929, 0.2982, 0.4774], ["Mg", 0.3924, 0.6092, 0.6806], ["O", 0.6608, 0.6969, 0.6476], ["O", 0.9009, 0.4856, 0.0276], ["Mg", 0.3335, 0.5819, 0.1406], ["Mg", 0.2706, 0.813, 0.787], ["Ti", 0.7768, 0.4316, 0.123], ["O", 0.5086, 0.4763, 0.73], ["O", 0.4572, 0.3283, 0.933], ["O", 0.4934, 0.662, 0.0905], ["O", 0.9883, 0.4797, 0.2665], ["N", 0.5177, 0.4482, 0.4048]]}, "run_times": ["r²SCAN and HSE06 on the channel's crystal in our DFT code (8 atoms): 28 s on 16 vCPUs (AMD EPYC).", "melt, quench and vibrations of the glass with PET-MAD, 6 runs (118 atoms): 1,181 to 2,520 s each on 4 vCPUs (AMD EPYC, Intel Xeon).", "r²SCAN relaxation of the glass in our DFT code, 6 runs (118 atoms): 210 to 645 s each on 16 vCPUs (AMD EPYC, Intel Xeon).", "levels of the glass in our DFT code, once with HSE06 and twice with dielectric-dependent PBE0, 6 runs (118 atoms): 359 to 879 s each on 16 vCPUs (AMD EPYC, Intel Xeon).", "melt and quench of the insulator on the channel with PET-MAD, 10 runs (271 atoms): 895 to 1,420 s each on 16 vCPUs (AMD EPYC, Intel Xeon).", "r²SCAN relaxation of the stack in our DFT code, 10 runs (271 atoms): 214 to 830 s each on 16 vCPUs (AMD EPYC, Intel Xeon)."]}